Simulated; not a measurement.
{"film": "amorphous In–Ga–Zn oxide (In:Ga:Zn = 1:2:1)", "defect": "a doubly ionised oxygen vacancy", "series": "Oxygen vacancies in whole cells of amorphous In–Ga–Zn oxides, from film to film", "method": "Plane-wave PAW DFT in our DFT code, at the one k-point (¼, ¼, ¼) and at the film's own fixed lattice. r²SCAN found the structures, with the middle of a smooth cutoff at 330 eV in the searches and then at 540 eV. HSE06, DD-PBE0 and HISS are single points at those structures, at 510 eV. DD-PBE0 has 1/ε∞ = 0.287 of exact exchange, by the film's calculated ε∞, and HISS is a double range-separated hybrid. An even number of electrons was relaxed without spin, and then tested for a lower magnetic state in r²SCAN, but not in the hybrids. \"HSE06, relaxed\" has each structure converged again in HSE06. The search alone was at the k-point (½, ½, ½). A site is named by the metals about its O in the perfect film. A vacancy's site is the O's place that is left over when all O are matched to those by the least movement. The vacancy was relaxed at every O, and again with each near O halfway into it. Further starts came from a learned potential, which relaxed nine hard shakes at every O, and annealed the 16 lowest sites for 16 ps at up to 900 K. The neutral vacancy was relaxed at every O and about the lowest ionised forms, with metals drawn together, but had no anneal of its own, which may raise the level. A neutral form counts only if it keeps its electrons, though one that gives them to the conduction band may lie lower. A minimum or a hop wasn't kept if its atoms that move over 0.5 Å (16 or more, for a neutral form) form a chain across the cell, and so join their own images. A glass can relax for good when it's disturbed. So at low or limiting minima the defect was undone and the film relaxed, and any gain of over 0.05 eV was added back there, and at each minimum that is nearer to that film than to the first. That test can miss a gain, so a low site may still owe some of its depth to one. It can also find a gain that a form hadn't taken, which puts that form too high. A vacancy's O was put back in its own place and in other holes, 24 of them for the lowest sites. A minimum's chain across the cell was counted from the first film. But once the search had ended, up to two refused minima of charge +2 were tested further, if they lay over 0.05 eV under the lowest and had no chain as counted from a film that had relaxed for good. Each was kept if it stayed that low after more tests for a gain, and also after allowing for its change against plain vacancies in a cell four times as large. A gain that those tests found was also added back at any kept minimum that is nearer to its film than to every earlier one. The table's energies are r²SCAN single points at 540 eV on the search's structures. An O's lowest minimum may also be one that the search for hops came upon, and the low sites were searched hardest. The cell's lowest were relaxed again at 540 eV. A linear fit of ours, of the hybrids' energies to interatomic distances, then picked any further minima of charge +2 that a hybrid might put under the lowest, and up to three of those were converged too. One was passed over if it lay in another relaxed film, or if its own or a neighbour's undoing showed a gain in r²SCAN, or by that fit one of over half its depth in a hybrid. No value is the fit's. A formation energy has the Fermi level at the same method's conduction edge, with the atoms at rest, counts O from ½O₂ and H from ½H₂, and has Kumagai and Oba's correction for a charge's images, as the mean over the cell's converged structures at that charge. The level is the Fermi level at which the lowest forms that were found at the two charges tie, wherever they lie in the cell. It's counted from that edge, so one in the gap is negative. Lengths, charges and harmonic wavenumbers are r²SCAN's. In, Ga and Zn count as bonded to O within 2.65, 2.35 and 2.5 Å, and to H within 2.45, 2.2 and 2.25. A bond to O is broken or made if it passes that by 0.15 Å on both sides.", "film's_making": "The film is modelled by 8 cubic, periodic and stoichiometric cells of 171 atoms, with no surface and no hydrogen of their own. A learned potential cooled each from a melt, at 10 K/ps from 1,900 to 700 K, at no pressure. r²SCAN relaxed the cells to zero pressure, though a cube keeps a shear stress of about 1 GPa, and aged them: it put a vacancy (neutral, and +2) or a proton at each O, or a hydride beside each metal atom, relaxed, undid that and relaxed again, and kept any form that was over 0.04 eV lower with no O–O or metal–metal bond. A wider search can still find lower ones. A sputtered or ALD film isn't made so, and its structure may differ.", "known_errors": "In six cells of different compositions, r²SCAN's search for the ionised vacancy went on with more starts at every O, about 65% more hops and a longer anneal at 1,000 K, which lowered the lowest site in two, by 0.05 and 0.15 eV (2 and 10% of the long-range barrier). None of those cells was of lowered density. A minimum that is nearer to several relaxed films than to the first takes the greatest of their gains, which may be too much. At the search's own sites every method takes r²SCAN's gain, which the lowest has in about a third of the cells. Some of a site's depth in a hybrid may be a gain of the film's that r²SCAN lacks. The remaining tests were of defects at single sites in such films. Forms in five compositions were relaxed again in cells eight times as large, in r²SCAN at the lower cutoff and with no new search. Some bare vacancies then gave their electrons to the band, and fell by 0.4 to 1.5 eV (30% of r²SCAN's gap or more), so the small cell can hold forms that a film wouldn't. They were all three neutral ones whose filled level lay within 0.3 eV of the conduction edge, three of 13 from there to 0.7, and seven of nine at +1 within 0.6, but none of 13 deeper forms. With electrons kept at the defect, 39 levels moved by 0.05 eV (root mean square; 4% of that gap), and 81 formation energies by 0.06, but 20 others, in which more than five atoms move over 0.5 Å, by 0.18 (15%). At the same structures, 16 r²SCAN levels differed in VASP by 0.04 eV, and 40 formation energies by 0.07 (root mean squares; 3 and 5% of the gap). From each method's conduction edge, 29 levels lay on average 0.57 eV higher in r²SCAN than in the RPA with G₀W₀'s edge, and 0.40 higher in HSE06 (19 and 14% of G₀W₀'s gap). DD-PBE0's and HISS's differed from the RPA's by 2 and 5% of it (root mean squares), though their gaps are 17% wider.", "lab_check": "We found no measured thermodynamic level or formation energy of this defect in an amorphous film, so those and their trends with composition are unchecked. In crystalline ZnO, each method makes the vacancy deep, with no stable +1 charge, as is observed. Its filled level's depth there was 32% (1.0 eV) less than its absorption peak's energy in HSE06, which misses our bar of 0.8 eV, and 9 to 11% less in DD-PBE0 and HISS. With no bar set, 53 neutral vacancies' filled levels in amorphous InGaZnO₄ were compared with the mean optical depths of states in two sorts of transistor, which were put down to vacancies only by comparison with DFT. On average HSE06's were 17 and 31% too shallow, DD-PBE0's 36 and 13% too deep, and HISS's within 15%. HSE06's gap of amorphous InGaZnO₄ is 21% under measured ones, and DD-PBE0's and HISS's are 8 to 9% over.", "cell": {"name": "cell 5", "atoms": "In18 Ga36 Zn18 O99", "side_Å": 13.03, "film's_density_g/cm³": 5.66, "defects_per_cm³": "5e+20"}, "table_in_r²SCAN": {"columns": "the O that was taken out and its metals; after a plain relaxation, the O whose place is vacant, the furthest move of an atom in Å and the energy; and the energy of the lowest minimum that was found with the first O's place vacant. Energies are in eV, over the table's lowest.", "rows": ["72 In2Ga 72 0.5 0.76 0.56", "73 Ga3 73 0.9 1.88 1.04", "74 InGaZn 123 1.9 0.57 2.08", "75 In2Ga2 120 2.4 0.70 none", "76 InGa2 76 0.6 3.78 3.76", "77 InGaZn 77 1.0 2.21 2.21", "78 GaZn3 78 1.3 1.87 1.87", "79 Ga2Zn 79 1.1 1.78 1.27", "80 In3Ga 80 1.0 1.63 1.63", "81 In2Zn 81 0.5 0.98 0.98", "82 Ga3 137 1.7 1.98 none", "83 InGa2 83 1.2 1.71 1.71", "84 Ga2Zn 84 0.8 1.51 1.51", "85 In2Ga2 159 2.4 1.33 1.20", "86 InGa2 86 1.7 0.32 0.08", "87 Ga2Zn 87 1.0 1.51 1.45", "88 InGaZn 88 0.7 1.61 1.61", "89 InGa2 89 1.0 1.30 1.30", "90 Ga2Zn 90 0.5 2.17 1.69", "91 InGa2 91 1.0 1.49 1.49", "92 InGa2 123 2.3 0.35 none", "93 InGaZn 93 0.8 2.52 2.50", "94 In2Ga 94 0.8 1.79 1.79", "95 In2GaZn 95 1.2 1.42 1.27", "96 InGaZn 156 1.4 0.86 none", "97 In2Ga 120 1.8 1.36 1.58", "98 In2Ga 150 1.6 1.17 2.24", "99 GaZn3 99 2.1 2.61 2.61", "100 Ga2Zn 100 0.9 0.61 0.42", "101 InGa2 101 1.0 1.78 1.78", "102 Ga3 102 1.0 1.69 1.64", "103 InGa2Zn 103 1.6 1.09 0.86", "104 InGaZn 104 0.6 2.02 1.64", "105 In2Zn2 105 0.5 2.39 2.35", "106 Ga2Zn 106 1.1 2.20 2.20", "107 InGa2 107 1.6 1.49 1.49", "108 In2Ga 73 2.1 1.80 none", "109 InGaZn2 109 1.2 1.28 1.26", "110 Ga2Zn 110 1.4 1.18 1.18", "111 InGa2 111 1.1 1.95 1.95", "112 InGaZn 112 1.0 1.61 1.48", "113 Ga3 113 1.0 2.26 2.26", "114 Ga2Zn 114 0.6 2.46 2.46", "115 Ga2Zn2 115 1.1 1.26 0.01", "116 Ga2Zn 116 1.3 2.11 2.07", "117 InGaZn 117 0.9 2.17 1.87", "118 In2Ga2 118 1.0 2.27 2.14", "119 InGaZn 119 1.3 1.06 1.05", "120 Ga2Zn2 120 0.6 0.70 0.70", "121 In2Ga 121 1.3 0.91 0.57", "122 InGa2 122 1.3 2.35 2.34", "123 Ga2Zn2 123 0.8 0.35 0.00", "124 InGa2 124 0.9 1.94 1.72", "125 InGa2Zn 125 1.1 0.45 0.19", "126 InGa2 126 1.0 0.96 0.95", "127 InGaZn 127 1.4 1.67 1.67", "128 In2GaZn 128 1.0 0.58 0.57", "129 InGaZn2 129 0.8 0.89 0.26", "130 Ga3Zn 130 0.9 0.62 0.17", "131 Ga2 131 2.0 0.57 0.26", "132 Ga2Zn 132 1.1 1.47 1.47", "134 In2Ga 134 0.6 1.95 1.87", "135 In2GaZn 135 0.9 1.16 1.09", "136 InGa2Zn 136 1.4 1.20 1.07", "137 Ga3 137 1.2 2.51 1.98", "138 In3Zn 138 0.5 1.38 1.11", "139 In2Zn 139 0.6 1.75 1.75", "140 InGaZn 81 3.0 0.98 none", "141 Ga3 141 1.6 1.87 1.87", "142 InGa2 142 1.1 2.54 2.54", "143 InGaZn2 143 1.1 1.36 1.00", "144 InGaZn2 144 0.7 1.67 1.67", "145 InZn3 100 2.6 0.58 2.83", "146 InGaZn2 146 0.6 1.19 0.92", "147 In4 147 1.3 1.88 1.87", "148 InGaZn 148 1.0 1.77 1.77", "149 In3 149 0.7 1.49 1.33", "150 Ga2Zn 150 1.0 1.13 0.97", "151 InGa2 151 1.8 1.75 1.75", "152 InGaZn 152 0.8 0.67 0.50", "153 Ga2Zn 153 1.1 1.23 1.23", "154 In2Zn 154 1.0 1.44 1.15", "155 GaZn3 155 0.8 1.30 1.12", "156 InGaZn2 156 1.3 0.70 0.44", "157 In2GaZn 157 0.5 1.47 1.47", "158 In2Ga 158 1.0 2.25 1.90", "159 InGaZn 159 0.6 1.33 1.11", "160 InGa2 160 0.7 2.28 2.28", "161 InGa2 161 0.9 1.21 1.11", "162 In2Ga2 162 1.0 1.32 0.83", "163 InGaZn2 163 1.1 1.52 1.45", "164 InGa2Zn 164 1.0 0.78 0.78", "165 Ga3 165 2.0 3.33 3.33", "166 Ga2Zn 166 0.6 2.15 1.32", "167 InGa2 167 0.5 2.19 1.77", "168 InGa2 168 1.4 2.90 2.29", "169 InGa2Zn 169 0.8 1.53 1.31", "170 Ga2Zn2 170 0.9 1.51 1.51"], "after_a_plain_relaxation": {"mean_eV": 1.55, "standard_deviation_eV": 0.67, "mean_by_metals_eV": {"Ga2Zn2": "0.96 at 4 sites", "InGa2Zn": "1.01 at 5 sites", "In2GaZn": "1.16 at 4 sites", "InGaZn2": "1.23 at 7 sites", "In2Zn": "1.39 at 3 sites", "In2Ga2": "1.41 at 4 sites", "In2Ga": "1.50 at 8 sites", "InGaZn": "1.50 at 14 sites", "Ga2Zn": "1.65 at 13 sites", "InGa2": "1.86 at 19 sites", "GaZn3": "1.92 at 3 sites", "Ga3": "2.22 at 7 sites"}}}, "cell's_gap_eV": {"r²SCAN": 1.58, "HSE06": 2.73, "DD-PBE0": 3.8, "HISS": 3.62, "HSE06, relaxed": 2.77}, "lowest_at_charge_+2": [{"site": "O 123 (Ga2Zn2)", "its_metals_in_the_perfect_film_(and_how_many_O_each_has)": "Ga at 1.84 Å (5 O), Ga at 1.86 Å (5 O), Zn at 2.08 Å (5 O), Zn at 2.09 Å (4 O)", "film's_change": {"furthest_move": "Zn by 1.29 Å", "move_over_0.5_Å": "3 Zn, 6 O, 1 In and 2 Ga", "bonds_broken": "1 In–O, 1 Ga–O and 3 Zn–O", "bonds_made": "2 In–O, 3 Ga–O and 2 Zn–O"}, "atoms_within_3.5_Å_xyz": "Ga -0.08 -1.72 -0.71; O 1.33 -0.75 -1.20; Zn -0.29 -0.28 2.12; Zn 2.21 0.43 0.07; O -1.07 -1.80 0.86; O 1.22 0.94 1.70; Ga -2.03 1.70 -0.04; O -1.54 1.19 1.87; O -0.52 2.75 -0.07; O -1.31 -1.61 -2.06; O -3.11 0.13 -0.09; O 2.16 1.99 -1.16; O -2.07 1.58 -1.98; Ga -2.96 -1.61 0.56", "formation_energy_eV": {"r²SCAN": 2.58, "HSE06": 2.87, "DD-PBE0": 3.81, "HISS": 3.81}, "notes": ["Here or in a minimum beside it the film itself has relaxed for good, for which 0.09 eV, from the search, was added to every method's energy."]}, {"site": "O 115 (Ga2Zn2)", "its_metals_in_the_perfect_film_(and_how_many_O_each_has)": "Ga at 1.88 Å (4 O), Zn at 1.96 Å (4 O), Ga at 1.98 Å (5 O), Zn at 2.14 Å (4 O)", "film's_change": {"furthest_move": "O by 1.37 Å", "move_over_0.5_Å": "13 O, 1 In, 4 Zn and 2 Ga", "bonds_broken": "3 In–O, 3 Ga–O and 6 Zn–O", "bonds_made": "5 In–O, 1 Ga–O and 7 Zn–O"}, "atoms_within_3.5_Å_xyz": "Zn -1.40 0.59 0.19; O 0.42 1.49 0.52; O -1.47 -1.40 0.25; Ga -0.32 -2.14 -1.03; Zn 1.33 1.91 -1.11; O -0.65 -0.89 -2.39; Ga 1.47 1.00 1.97; O 1.43 -2.34 -0.54; O 2.85 0.54 -1.04; O 0.22 0.28 3.06; O -2.54 1.17 -1.32; O -2.05 1.93 1.48", "formation_energy_eV": {"r²SCAN": 2.59}, "notes": ["Here or in a minimum beside it the film itself has relaxed for good, for which 0.21 eV, from the search, was added to every method's energy."]}, {"site": "O 125 (InGa2Zn)", "its_metals_in_the_perfect_film_(and_how_many_O_each_has)": "Ga at 2.00 Å (5 O), Ga at 2.00 Å (5 O), Zn at 2.09 Å (4 O), In at 2.19 Å (5 O)", "film's_change": {"furthest_move": "Zn by 1.58 Å", "move_over_0.5_Å": "1 Zn, 1 O and 1 In", "bonds_broken": "1 Ga–O and 2 Zn–O", "bonds_made": "1 In–O and 1 Zn–O"}, "formation_energy_eV": {"r²SCAN": 2.77}, "notes": ["Here or in a minimum beside it the film itself has relaxed for good, for which 0.10 eV, from the search, was added to every method's energy."]}], "lowest_at_charge_0,_from_215_starts": [{"site": "O 123 (Ga2Zn2)", "trapped_electrons": {"of_the_highest_filled_level": "In with 3 O has 24% (and gains 0.80 e), Ga with 3 O has 15% (and gains 0.41 e)", "closest_of_those_metals": "In–Ga at 2.70 Å, against 3.41 in the perfect film"}, "film's_change": {"furthest_move": "O by 2.45 Å", "move_over_0.5_Å": "10 O, 4 Zn, 2 In and 3 Ga", "bonds_broken": "3 In–O, 2 Ga–O and 4 Zn–O", "bonds_made": "3 In–O, 3 Ga–O and 6 Zn–O"}, "atoms_within_3.5_Å_xyz": "Ga -0.02 -1.77 -0.71; O 1.38 -0.79 -1.28; O -1.04 -1.61 0.81; Zn -0.31 -0.23 2.08; Zn 2.16 0.43 0.00; O 1.21 0.98 1.65; Ga -2.06 1.72 -0.05; O -1.54 1.29 1.86; O -0.57 2.82 -0.08; O -1.18 -1.63 -2.13; O -3.10 0.14 -0.15; O 2.10 1.98 -1.21; O -2.11 1.65 -1.98; Zn -2.60 -0.29 -2.08; Ga -2.91 -1.63 0.48", "formation_energy_eV": {"r²SCAN": 2.53, "HSE06": 2.3, "DD-PBE0": 2.37, "HISS": 2.6, "HSE06, relaxed": 2.3}, "notes": ["Here or in a minimum beside it the film itself has relaxed for good, for which 0.30 eV, from the search, was added to every method's energy."]}, {"site": "O 111 (InGa2)", "trapped_electrons": {"in_a_bond_whose_level_is_mixed_with_r²SCAN's_highest_valence_state,_or_lies_under_it": "In with 3 O (and gains 0.63 e), Ga with 3 O (and gains 0.56 e)", "closest_of_those_metals": "In–Ga at 2.56 Å, against 3.15 in the perfect film"}, "film's_change": {"furthest_move": "Ga by 1.09 Å", "move_over_0.5_Å": "1 Ga", "bonds_broken": "1 Zn–O", "bonds_made": "1 Ga–O"}, "formation_energy_eV": {"r²SCAN": 2.73, "HSE06": 2.45, "DD-PBE0": 2.47, "HISS": 2.65, "HSE06, relaxed": 2.44}}], "level_(+2/0)_from_the_conduction_edge_eV": {"r²SCAN": -0.02, "HSE06": -0.28, "DD-PBE0": -0.71, "HISS": -0.57, "HSE06, relaxed": -0.32}, "methods_agree_on_its_sign": true, "notes": ["The defect was undone at 62 minima of charge +2, and gains of up to 0.40 eV were added back at 78 of all 584."], "run_times": ["rough r²SCAN relaxations of a search, in our DFT code, 123 runs (170 atoms): 217 to 4,035 s each on 4 vCPUs (AMD EPYC, Intel Xeon).", "relaxations with a learned potential, and not DFT, 2 runs (170 atoms): 60 to 119 s each on one shared H100.", "anneals by molecular dynamics, and relaxations with a learned potential, and not DFT, 2 runs (170 atoms): 395 to 507 s each on one shared H100.", "r²SCAN single points at the search's sites, with the search for lower states, in our DFT code, 7 runs (170 atoms): 1,850 to 6,324 s each on 8 vCPUs (AMD EPYC, Intel Xeon).", "r²SCAN relaxation and single point, in our DFT code, 10 runs (170 to 171 atoms): 159 to 404 s each on 8 vCPUs (AMD EPYC, Intel Xeon).", "single points in HSE06, DD-PBE0, HISS, with the search for lower states, in our DFT code, 3 runs (170 atoms): 43 to 57 s each on one H100.", "HSE06 relaxation and single point, in our DFT code, 3 runs (170 atoms): 25 to 37 s each on one H100.", "single points in HSE06, DD-PBE0, HISS, with the search for lower states, in our DFT code (171 atoms): 51 s on one H200.", "HSE06 relaxation and single point, in our DFT code (171 atoms): 23 s on one H200.", "rough r²SCAN relaxations of a search, in our DFT code (171 atoms): 49 s on 8 vCPUs (AMD EPYC).", "single points in r²SCAN, HSE06, DD-PBE0, HISS, with the search for lower states, in our DFT code (171 atoms): 123 s on one H200.", "single points in HSE06, with the search for lower states, in our DFT code (171 atoms): 34 s on one H200.", "single points in HSE06, DD-PBE0, HISS, with the search for lower states, in our DFT code, 14 runs (170 atoms): 665 to 3,188 s each on 16 vCPUs (AMD EPYC, Intel Xeon).", "HSE06 relaxation and single point, in our DFT code, 6 runs (170 atoms): 342 to 1,945 s each on 16 vCPUs (AMD EPYC, Intel Xeon).", "the whole cell's rough r²SCAN force constants, by finite differences, in our DFT code, 11 runs (170 atoms): 6,084 to 32,913 s each on 4 vCPUs (AMD EPYC, Intel Xeon).", "r²SCAN saddle search and single point, in our DFT code, 8 runs (170 atoms): 209 to 317 s each on 8 vCPUs (AMD EPYC, Intel Xeon).", "HSE06 saddle search and single point, in our DFT code, 7 runs (170 atoms): 719 to 3,024 s each on 16 vCPUs (AMD EPYC, Intel Xeon).", "the whole cell's rough r²SCAN force constants, by finite differences, in our DFT code, 3 runs (170 atoms): 132 to 178 s each on one H100.", "HSE06 saddle search and single point, in our DFT code (170 atoms): 31 s on one H100.", "the molecule O₂ in each method, in our DFT code (2 atoms): 88 s on one H200."]}